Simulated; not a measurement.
{"formula": "BaGa4O7", "space_group": "Pmn2_1", "property": "doping limits", "method": {"name": "r²SCAN supercells of the charged native defects, at one k-point, corrected for their size, and set against HSE06's band edges", "program": "VASP 6.6.1, with our DFT code for the band edges and the permittivity, and pydefect 0.10.1 for the correction", "known_error": "Where two crystals' limits differed by 0.75 eV or more, the one with the lower value had reached the higher measured carrier density in 26 of 26 p-type pairs, mostly against three oxides, and 36 of 47 n-type ones, and in wide gaps the limits can be too hopeful by 0.7 eV or more."}, "notes": ["The limits are from vacancies of Ba, Ga and O; interstitial Ba, Ga and O; the antisites O on Ba, O on Ga, Ba on O, Ga on O and Ga on Ba. Of the sites of O, only three were calculated. Net charges are in brackets, with any spin. With its electrons paired, each is taken at its usual charges, or, if it has none, at growing charges of both signs, up to one that is too great for it, and beyond 4 only as far as its ions' full charges lead. Unpaired electrons are tried where one of those states has a level for them. A listed state needn't be the defect's stable one anywhere in the gap, and at a high charge may include carriers that the host traps beside it. The supercell has 96 atoms, and its images lie 10.5 Å apart. There, at one mean-value k-point, away from Γ, VASP relaxed 99 defect structures with PBEsol, and then, with r²SCAN, each defect's best at each charge that it held. A relaxation stops, often at its first step in the second functional, once it is predicted to gain under 4 meV more in the first or 8 meV in the second, and that gain is counted. One that runs out of steps may have up to 50 meV left. The size correction (after Kumagai and Oba) uses a static permittivity of 10.8 to 15.2 by axis.", "A limit is the Fermi level at which the first of these native defects costs nothing, and says nothing of whether a dopant dissolves or is shallow.", "The remaining notes are on the crystal's structure and ground state.", "The gap in r²SCAN is typically 20 to 30% too narrow, by our tests."], "caution": "Some of these results are doubtful; see the notes after them.", "structure": {"cell": {"a": 13.109, "b": 5.237, "c": 4.985}, "sites": [["Ba", "2a", 0, 0.1772, 0], ["Ga", "4b", 0.1172, 0.6782, 0.4955], ["Ga", "4b", 0.249, 0.1871, 0.4841], ["O", "2a", 0, 0.8244, 0.3799], ["O", "4b", 0.1265, 0.7232, 0.8597], ["O", "4b", 0.1282, 0.3399, 0.4109], ["O", "4b", 0.2319, 0.8505, 0.3551]], "relaxed_in": "r²SCAN", "starting_structure": "a calculated one from the Alexandria database"}, "values": {"host_band_gap_eV": 4.58, "p_type_limit_above_valence_band_eV": 1.35, "n_type_limit_below_conduction_band_eV": null, "growth_for_these_limits": "the best for each doping"}, "ground_state": {"method": "r²SCAN", "program": "our DFT code", "energy_above_hull_meV_per_atom": 37, "magnetic_order": "none"}, "notes_on_the_results": {"notes": ["Aligned by the mean electrostatic potential, HSE06's valence-band top lies 0.78 eV below r²SCAN's, and its conduction-band bottom 0.35 eV above r²SCAN's, whose gap is 3.45 eV with the supercell's settings. The chemical potentials are bounded by the crystal's competing phases, calculated in our DFT code with r²SCAN at 0 K, and by O₂ at 1000 K and 1 bar, with free energies from CODATA and the NIST-JANAF tables. Any lower form of its own formula is ignored. These energies put the crystal 31 meV per atom above its competing phases of other formulas, so it is taken as level with them, which narrows the chemical potentials' range or fixes them.", "p-type limit: 1.35 eV, counted from the valence-band top into the gap. With the Fermi level there, the O vacancy (2+) costs nothing. This is with chemical potentials, counted from the elements at 0 K, of −5.72 eV for Ba, −3.58 eV for Ga and −1.10 eV for O, in equilibrium with O₂ gas at 1000 K and 1 bar, solid Ba₂Ga₆O₁₁ from the Materials Project and solid BaGa₁₂O₁₉ from the Materials Project.", "In that growth, with the Fermi level at the valence-band top, the formation energies, in the order in which the donors would pin it, are −2.70 eV for the O vacancy (2+), −4.88 eV for Ba on O (4+), −3.35 eV for interstitial Ga (3+), −4.02 eV for Ga on O (5+), −2.18 eV for Ga on O (4+, spin 1/2), −1.03 eV for interstitial Ga (2+, spin 1/2), −1.11 eV for Ga on O (3+), −0.46 eV for interstitial Ba (2+), −0.56 eV for Ba on O (3+, spin 1/2), 1.87 eV for Ga on O (2+, spin 1/2), 2.48 eV for Ba on O (2+), 1.31 eV for Ga on Ba (+), 1.81 eV for interstitial Ga (+), 4.72 eV for O on Ga (+) and 4.94 eV for Ga on O (+). For a lower form of interstitial Ba (2+) and a lower form of Ba on O (2+) there is only a rough estimate from PBEsol, by which each would pin the Fermi level later. Around the O vacancy (2+), one Ga atom nearby moves 1.1 Å away from the site, and then has 4 O at 1.79 to 1.99 Å, while one other Ga atom moves 0.9 Å away from the site.", "n-type limit: not settled, since the whole cell rearranged around one form of O on Ba (4−) and O on Ga (5−), which might pin first. The structures that did settle put it at −0.31 eV or more, counted from the conduction-band bottom into the gap. Only with the Fermi level at that value would interstitial O (2−) cost nothing. This is with chemical potentials, counted from the elements at 0 K, of −3.44 eV for Ba, −0.16 eV for Ga and −3.38 eV for O, in equilibrium with solid Ba₂Ga₆O₁₁ from the Materials Project, solid BaGa₁₂O₁₉ from the Materials Project and solid GaO from our own calculations. The limit depends on how stable solid GaO really is, for which only a predicted structure was used.", "In that growth, with the Fermi level at the conduction-band bottom, the formation energies, in the order in which the acceptors would pin it, are 0.63 eV for interstitial O (2−), 1.41 eV for the Ga vacancy (3−), 1.06 eV for the Ba vacancy (2−), 3.05 eV for O on Ba (4−), 3.03 eV for Ga on O (3−), 1.07 eV for Ga on Ba (−), 4.59 eV for O on Ba (3−, spin 1/2), 3.16 eV for Ga on O (2−, spin 1/2), 5.23 eV for O on Ga (3−), 2.93 eV for Ga on O (−), 3.04 eV for interstitial O (−, spin 1/2), 6.11 eV for O on Ba (2−), 7.27 eV for O on Ga (2−, spin 1/2), 4.28 eV for the Ba vacancy (−, spin 1/2), 8.32 eV for O on Ba (−, spin 1/2) and 8.75 eV for O on Ga (−). Where a defect costs more at a greater charge, by these energies it never takes that charge with the Fermi level in the gap. For the Ga vacancy (2−) there is only a rough estimate from PBEsol, by which it would pin the Fermi level later. Interstitial O (2−) has 2 Ga at 1.92 Å and 2 Ba at 2.60 to 2.69 Å, and 2 O atoms have moved 1.0 to 1.1 Å away from it.", "HSE06 often falls short in a gap this wide. DD-RSH-CAM, a hybrid whose exact exchange follows the crystal's screening in r²SCAN, puts the band edges 6.5 eV apart, by our DFT code and without spin–orbit coupling. In oxides that is often 0.5 eV or more too wide. With its edges in place of HSE06's, the same defects would give a p-type limit of 2.75 eV. In our tests on four oxides and nitrides, published n-type limits lay within about 0.2 eV of DD-RSH-CAM's, and three p-type ones between the two hybrids'.", "O on Ba (2+), O on Ba (+), O on Ga (3+) and O on Ga (2+) are left out, since each doesn't hold that charge here, and takes electrons from the valence band or from distant atoms. Ba on O (2−) and Ba on O (−) are left out, since each doesn't hold that charge here, and gives electrons to the conduction band or to distant atoms. Whether a defect holds a charge was tested only in PBEsol or r²SCAN, so a state that is left out might be held with the Fermi level between r²SCAN's band edge and HSE06's. One of the runs for O on Ga (3+) gave no usable energy, so a cheaper form may have been missed.", "The remaining notes are on the crystal's structure and ground state.", "The crystal lies 37 meV per atom above another structure of this formula, one built by analogy with a form of BaFe₄O₇, in space group P6_3/m."]}, "run_times": {"this_property": ["Our DFT code, r²SCAN single point (24 atoms, 32 k-points): 17 s on 4 vCPUs (AMD EPYC).", "Our DFT code, HSE06 single point (24 atoms, 18 k-points): 84 s on 16 vCPUs (AMD EPYC).", "Our DFT code, r²SCAN single point with band energies (24 atoms, 64 k-points, bands at 4 k-points): 24 s on 4 vCPUs (AMD EPYC).", "Our DFT code, r²SCAN DFPT Γ-point phonons, permittivity and Born charges with their ground state (24 atoms, 32 k-points, further k-points of its own for the field's response): 2.0 min on 16 vCPUs (AMD EPYC).", "pydefect, finite-size charge corrections, 129 runs: 2 to 6 s each on 4 vCPUs (AMD EPYC), summing to 5.3 min.", "Our DFT code, r²SCAN DFPT permittivity and Born charges with their ground state (24 atoms, 32 k-points, further k-points of its own for the field's response): 42 s on 16 vCPUs (AMD EPYC).", "Our DFT code, RPA@r²SCAN dielectric matrix at one q-point with its ground state (24 atoms, 4 k-points, 1,428 empty bands, 150 eV screening cutoff): 1.9 min on 16 vCPUs (AMD EPYC).", "Our DFT code, DD-RSH-CAM single point (24 atoms, 18 k-points): 2.1 min on 16 vCPUs (Intel Xeon).", "Its runs, timed or not, include those on the perfect crystal, and any on an element, but not those behind its hull of competing phases."]}}